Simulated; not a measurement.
{"formula": "GaN", "space_group": "F-43m", "property": "Seebeck coefficient against doping and temperature", "of": {"carriers": "holes"}, "method": {"name": "Boltzmann equation at a constant relaxation time, on HSE06's bands with spin–orbit coupling, as our own script fitted them to its levels and r²SCAN's", "program": "The DFT code and BoltzTraP2 26.3.1"}, "notes": ["BoltzTraP2 interpolated the bands from 156 k-points that symmetry leaves distinct, and misses further points near the edges by about 2 meV.", "Each mass is that of one parabolic band with as many holes and the same conductivity or Seebeck coefficient.", "While one sign of carrier conducts, the coefficient depends on how the relaxation time changes with energy, and not on its length. The second set of values has scattering in proportion to the density of states, which in doped crystals missed measurements by more, nearly always falling short, and sometimes had the wrong sign.", "Doping only moves the Fermi level in the static crystal's bands, which is crude at 10²¹ per cm³. Phonon drag and polarons are left out, and whether the crystal can be so doped or so heated isn't calculated.", "The remaining notes are on the crystal's structure and ground state.", "The gap in r²SCAN is typically 20 to 30% too narrow, by our tests."], "caution": "Some of these results are doubtful; see the notes after them.", "values": {"net_doping_per_cm3": [1e+18, 1e+19, 1e+20, 1e+21], "seebeck_coefficient_microvolt_per_K": {"300 K": [626, 428, 236, 79], "600 K": [714, 516, 320, 139], "900 K": [766, 568, 370, 182]}, "seebeck_coefficient_with_scattering_by_density_of_states_microvolt_per_K": {"300 K": [568, 372, 190, 55], "600 K": [667, 469, 275, 105], "900 K": [720, 522, 325, 144]}, "conductivity_over_relaxation_time_1e18_per_ohm_m_s": {"300 K": [0.031, 0.31, 3.1, 31], "600 K": [0.031, 0.31, 3.1, 31], "900 K": [0.031, 0.31, 3.1, 30]}, "fermi_level_below_the_valence_band_top_eV": {"300 K": [-0.12, -0.06, 0.01, 0.13], "600 K": [-0.29, -0.17, -0.05, 0.12], "900 K": [-0.49, -0.31, -0.13, 0.09]}, "conductivity_mass_in_electron_masses": {"300 K": [0.9, 0.9, 0.9, 0.91], "600 K": [0.91, 0.91, 0.91, 0.92], "900 K": [0.92, 0.92, 0.92, 0.93]}, "seebeck_mass_in_electron_masses": {"300 K": [2.8, 2.8, 2.8, 2.8], "600 K": [2.8, 2.8, 2.8, 2.7], "900 K": [2.7, 2.7, 2.7, 2.7]}, "highest_power_factor_over_relaxation_time_1e10_W_per_m_K2_s": {"300 K": 22, "600 K": 60, "900 K": 100}, "doping_at_that_power_factor_per_cm3": {"300 K": 4e+20, "600 K": 1e+21, "900 K": 1e+21}, "seebeck_coefficient_at_that_power_factor_microvolt_per_K": {"300 K": 135, "600 K": 139, "900 K": 182}, "gap_of_these_bands_eV": 3.0}, "structure": {"cell": {"a": 4.498}, "sites": [["Ga", "4a", 0, 0, 0], ["N", "4c", 0.25, 0.25, 0.25]], "relaxed_in": "r²SCAN", "starting_structure": "a calculated one from the Open Quantum Materials Database"}, "ground_state": {"method": "r²SCAN", "program": "dft", "energy_above_hull_meV_per_atom": 7, "magnetic_order": "none"}, "notes_on_the_results": {"notes": ["The bands are r²SCAN's, corrected by a fit to HSE06's own levels at 64 k-points. Near the edges the fit misses a point that is left out of it by about 2 meV, on average.", "The bands have a gap of 3.00 eV, against a gap of 2.17 eV in r²SCAN with spin–orbit coupling.", "Within 0.3 eV of their top, the valence bands have maxima at Γ (one valley, shared by 2 bands) and at Γ (one valley, 0.01 eV lower).", "The highest power factor is sought among the dopings of 10¹⁷ to 10²¹ per cm³ that give the coefficient the carriers' own sign, and leave the Fermi level within 0.5 eV of the gap. At 600 and 900 K it is still rising at one of those limits.", "The remaining notes are on the crystal's structure and ground state.", "The crystal lies 7 meV per atom above another structure of this formula, one from the Materials Project in space group P6_3mc."], "on_the_method": {"known_error": "In our only tests with gaps over 1 eV in r²SCAN, on three oxides and TiCoSb, whose gaps reach 2.2 eV, it fell short of all 14 measured coefficients, typically by a third."}}, "run_times": {"this_property": ["r²SCAN+SOC single point with band energies, 5 runs (2 atoms, 7×7×7 k-mesh): from 4 s (bands at 6 k-points) to 8 s (bands at 64 k-points) on 4 vCPUs, summing to 31 s.", "Gaussian-process model of a hybrid's correction to the bands, 3 runs: 1 to 2 s each on 4 vCPUs (AMD EPYC), summing to 4 s.", "HSE06+SOC single point with band energies, 2 runs (2 atoms, 6×6×6 k-mesh, light settings): 10 s (bands at 28 k-points) and 13 s (bands at 20 k-points) on 16 vCPUs (AMD EPYC).", "BoltzTraP2, band interpolation and Boltzmann transport (2 atoms, 8 bands, 156 irreducible k-points): 38 s on 4 vCPUs (AMD EPYC).", "BoltzTraP2, band interpolation and search for valleys (2 atoms, 8 bands, 156 irreducible k-points): 48 s on 4 vCPUs (AMD EPYC).", "Together these used 14 vCPU-minutes."]}}